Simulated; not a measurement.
{"formula": "Ni12Ga3Sn", "space_group": "P4/mmm", "property": "relaxed structure and formation energy", "method": {"name": "r²SCAN", "program": "dft", "known_error": "On magnetic metals in our tests, it missed measured formation enthalpies by 0.08 eV per atom and volumes by 2% on average. Its competing phases and elements may have used any of our builds. Put on one zero, their energies agreed within 0.13 meV per atom in nine of ten, but about one magnetic run in fifty ended in another state."}, "notes": ["A learned potential took the relaxation's first steps, and DFT finished it. No distortion of lower symmetry was looked for, except any that an order of spins or orbitals brings, so the crystal may be unstable against one.", "The values with spin–orbit coupling rest on a further run, with no atom moved and the spins started along c. All the others leave it out.", "The hull is built from a list of measured and predicted phases of these elements, in the same method. Most of those were relaxed by a learned potential and then loosely by DFT, which in a few left the potential's cell as it was.", "In our tests the cohesive energies of 22 transition metals missed by 0.4 eV per atom on average, and a compound carries its elements' errors in proportion.", "The states at the Fermi level are averaged over about 0.1 eV.", "A label such as Ni1 counts that element's sites, in the structure's order.", "The formation energy is relative to ferromagnetic fcc Ni, α-Ga and grey Sn.", "Our list of phases has no other structure of this formula, so none was compared.", "The relaxed crystal is itself among the listed phases, one from the Materials Project.", "r²SCAN puts grey tin, the reference for Sn, about 0.1 eV per atom too far below white tin, the metal (against the real difference in Mehl et al., arXiv:2010.07168). So a metal's formation energy can be about 0.1 eV too high for each Sn atom, as our fit to measured intermetallics also finds, with a wide scatter. That changes its energy above the hull only where elemental Sn is a competing phase."], "caution": "Some of these results are doubtful; see the notes after them.", "structure": {"cell": {"a": 3.591, "c": 14.214}, "sites": [["Ni", "1a", 0, 0, 0], ["Ni", "1b", 0, 0, 0.5], ["Ni", "2g", 0, 0, 0.2446], ["Ni", "4i", 0, 0.5, 0.1223], ["Ni", "4i", 0, 0.5, 0.3658], ["Ga", "1c", 0.5, 0.5, 0], ["Ga", "2h", 0.5, 0.5, 0.244], ["Sn", "1d", 0.5, 0.5, 0.5]], "relaxed_in": "r²SCAN", "before_relaxation": {"source": "a calculated one from the Materials Project", "space_group": "P4/mmm", "cell": {"a": 3.624, "c": 14.376}, "sites": [["Ni", "1a", 0, 0, 0], ["Ni", "1b", 0, 0, 0.5], ["Ni", "2g", 0, 0, 0.2462], ["Ni", "4i", 0, 0.5, 0.1235], ["Ni", "4i", 0, 0.5, 0.3673], ["Ga", "1c", 0.5, 0.5, 0], ["Ga", "2h", 0.5, 0.5, 0.2457], ["Sn", "1d", 0.5, 0.5, 0.5]]}}, "values": {"formation_energy_eV_per_atom": -0.234, "energy_above_hull_meV_per_atom": 8, "cohesive_energy_eV_per_atom": 4.46, "band_gap_eV": 0.0, "states_at_fermi_level_per_eV_per_atom": 0.56, "unenhanced_sommerfeld_coefficient_mJ_per_K2_per_mol_of_atoms": 1.31, "density_g_per_cm3": 9.35, "volume_Å3_per_atom": 11.45, "magnetic_order": "ferromagnetic", "kind_of_order_is_decided_in_this_method": false, "net_moment_μB_per_formula_unit": 3.17, "formation_energy_with_spin_orbit_eV_per_atom": -0.234, "band_gap_with_spin_orbit_eV": 0.0, "states_at_fermi_level_with_spin_orbit_per_eV_per_atom": 0.57, "dimensions_of_bonding": 3, "is_polar": false, "nearest_neighbours_Å": {"Ni–Ga": 2.49, "Ni–Ni": 2.49, "Ni–Sn": 2.54}, "neighbours": {"Ni1 and Ni3": "8 Ni at 2.49 to 2.50 Å and 4 Ga at 2.54 Å [cuboctahedron]", "Ni2": "4 Sn at 2.54 Å and 8 Ni at 2.62 Å [cuboctahedron]", "Ni4": "4 Ga (2 at 2.49 and 2 at 2.50 Å) and 8 Ni (4 at 2.50 and 4 at 2.54 Å) [cuboctahedron]", "Ni5": "8 Ni (2 at 2.49, 4 at 2.54 and 2 at 2.62 Å), 2 Ga at 2.49 Å and 2 Sn at 2.62 Å [cuboctahedron]", "Ga1 and Ga2": "12 Ni at 2.49 to 2.54 Å [cuboctahedron]", "Sn": "12 Ni (4 at 2.54 and 8 at 2.62 Å) [cuboctahedron]"}, "shortest_distances_of_other_pairs_Å": {"Ga–Ga": 3.47, "Sn–Sn": 3.59, "Ga–Sn": 3.64}, "lowest_mixture_of_other_formulas": [{"formula": "Ni3Ga", "space_group": "Pm-3m", "share_of_atoms": 0.75, "formation_energy_eV_per_atom": -0.278, "structure_is_from": "the Materials Project"}, {"formula": "Ni3Sn2", "space_group": "Pnma", "share_of_atoms": 0.156, "formation_energy_eV_per_atom": -0.215, "structure_is_from": "the Materials Project"}, {"formula": "Ni", "share_of_atoms": 0.094}], "energy_above_that_mixture_meV_per_atom": 8}, "notes_on_the_results": {"notes": ["The magnetic order is undecided, since the lowest states are too close to rank with confidence. DFT often gives a metal weak moments that the real one lacks, so this one's may not be real."]}, "run_times": {"relaxation_and_ground_state": ["r²SCAN single point, 19 runs: from 9 s (16 atoms, 50 k-points, spin-polarised) to 5.8 min (32 atoms, 128 k-points, spin-polarised, light settings) on 4 vCPUs, summing to 26 min.", "r²SCAN single point, 2 runs (spin-polarised): 4 s (16 atoms, 1,352 k-points) and 6 s (32 atoms, 128 k-points, light settings) on one H100 GPU.", "r²SCAN single point, 3 runs (32 atoms, spin-polarised): from 17 s (128 k-points, light settings) to 2.0 min (676 k-points) on 16 vCPUs, summing to 2.7 min.", "r²SCAN relaxation (16 atoms, 200 k-points, spin-polarised, 5 steps): 2.2 min on 4 vCPUs (Intel Xeon Platinum 8124M).", "r²SCAN single point, 7 runs (32 atoms, 128 k-points, spin-polarised, light settings): 13 to 75 min each on 4 vCPUs (Intel Xeon), summing to 3.8 h.", "r²SCAN single point, 5 runs (32 atoms, 128 k-points, spin-polarised, light settings): 82 s to 17 min each on 16 vCPUs, summing to 35 min.", "r²SCAN single point (32 atoms, 128 k-points, spin-polarised, light settings): 9.2 min on 32 vCPUs (Intel Xeon).", "r²SCAN single point, 2 runs (32 atoms, 128 k-points, spin-polarised, light settings): 19 s to 2.2 min each on one H100 GPU.", "r²SCAN single point with band energies (16 atoms, 1,352 k-points, bands at 141 k-points, spin-polarised): 42 s on 16 vCPUs (AMD EPYC).", "r²SCAN single point with density of states (16 atoms, 98 k-points, 784-point k-mesh for the density of states, spin-polarised): 36 s on 4 vCPUs (AMD EPYC 9R45).", "r²SCAN+SOC single point with density of states (16 atoms, 98 k-points, 784-point k-mesh for the density of states): 50 s on 16 vCPUs (AMD EPYC).", "Together these used 33 vCPU-hours and 2.7 min of an H100."]}}